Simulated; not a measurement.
{"material": "monolayer WSi₂N₄ on Bi(0001)", "family": "contacts to monolayer semiconductors", "design": {"channel": "WSi2N4", "contact": "Bi", "face": null}, "system": "monolayer WSi₂N₄ on Bi(0001)", "channel": "WSi₂N₄", "contact": "Bi", "contact_structure": "arsenic type", "contact_face": "(0001)", "method": "One unstrained sheet on a slab of the contact, relaxed in r²SCAN+rVV10 by our DFT code, with 0.1 eV of Gaussian smearing, from a structure that the learned potential PET-MAD had chosen and relaxed. The free sheet's HSE06 band edges, with spin–orbit shifts from r²SCAN in VASP, are placed by the electrostatic potential at the sheet's innermost atoms. The values are the cells' weighted mean.", "check_against_measurements": {"summary": "Against published spectra of 18 monolayers on clean conductors (such as those of Bruix et al.), hole barriers were 0.20 eV off (root mean square, and 0.64 at worst), and the change from one channel to another 0.13 eV off, while three monolayer transistors' electron barriers (Xing et al. and Liu et al.) were 0.16 to 0.63 eV under the calculated ones. The change from one contact to another is much less sure: in those spectra it was 0.23 eV off, no better than predicting no change (0.20), and in devices, mostly of thicker flakes that were calculated as one sheet, it was 0.34 eV off against 0.42, a gain that rests on one laboratory's series, with only 5 of 14 large calculated changes measured at half their size or more. One more measured contact gave no result, as its relaxation didn't settle. A later comparison, with one spectrum each of MoSSe, WSSe, PtTe₂, phosphorene, arsenene and PbI₂ (such as that of Sakano et al.), was worse: their hole barriers were 0.38 eV off (0.73 for phosphorene), and a change of channel 0.41 eV, against 0.73 for predicting none. Beyond those, only the dichalcogenides of Mo and W, PtSe₂, InSe and GaSe were compared. The other properties, the metallic compounds and most of the other contacts weren't.", "properties": {"electron barrier": {"bar": "missed, with an error of 0.23 eV in a change of contact in spectra, against 0.20 for predicting no change, though it met the bar in devices and, over all the spectra, for a change of channel", "least_change_taken_as_resolved": "0.45 eV"}, "hole barrier": {"bar": "missed, with an error of 0.23 eV in a change of contact in spectra, against 0.20 for predicting no change, though it met the bar in devices and, over all the spectra, for a change of channel", "least_change_taken_as_resolved": "0.45 eV"}}, "failed": {"a barrier's change between two contacts, against spectra": "an error in a change of 0.23 eV, against a bar of 0.40 and 0.20 for predicting no change, though it beat that against devices"}}, "limits": "This is an ideal, clean and static contact to an undoped sheet, unlike a metal that is evaporated straight onto one. The free sheet's edges are moved rigidly, which leaves out the contact's screening of the gap and the mixing of their states. Barriers read from transistors can be far lower. Only pure Fe, Co and Ni have spin, and no charge density wave is looked for, though a contact's free top layer can relax into one. The sheet can shift one thin slab's work function by up to about 0.3 eV.", "definitions": "The electron barrier is the sheet's conduction edge less the Fermi level, and the hole barrier the Fermi level less its valence edge. The spacing is between the two facing planes of atoms. The work of separation parts the two without letting either relax.", "free_sheet": {"structure": "MoSi₂N₄ type (α₁)", "lattice_A": [2.892, 2.892], "ionisation_energy_eV": 5.548, "electron_affinity_eV": 2.854}, "values": {"electron_barrier_eV": 0.823, "hole_barrier_eV": 1.871, "work_function_of_slab_underside_eV": 3.917, "vacuum_level_change_on_adding_sheet_eV": -0.238, "rigid_work_of_separation_J_per_m2": 0.248, "spacing_between_outer_planes_A": 3.544}, "cells": [{"contact_thickness": "6 planes", "contact_strains": [-0.0226, -0.0226], "area_A2": 50.7, "weight": 0.5, "values": {"electron_barrier_eV": 0.813, "hole_barrier_eV": 1.882, "work_function_of_slab_underside_eV": 3.909, "vacuum_level_change_on_adding_sheet_eV": -0.238, "rigid_work_of_separation_J_per_m2": 0.246, "spacing_between_outer_planes_A": 3.535}, "largest_force_eV_per_A": 0.015, "structure_from_learned_potential": {"cell_A": [[-1.446, 7.513, 0.0], [-5.784, -5.009, 0.0], [0.0, 0.0, 34.667]], "symbols": ["W", "N", "Si", "N", "N", "Si", "N", "W", "N", "Si", "N", "N", "Si", "N", "W", "N", "Si", "N", "N", "Si", "N", "W", "N", "Si", "N", "N", "Si", "N", "W", "N", "Si", "N", "N", "Si", "N", "W", "N", "Si", "N", "N", "Si", "N", "W", "N", "Si", "N", "N", "Si", "N", "Bi", "Bi", "Bi", "Bi", "Bi", "Bi", "Bi", "Bi", "Bi", "Bi", "Bi", "Bi", "Bi", "Bi", "Bi", "Bi", "Bi", "Bi"], "positions_A": [[-5.103, -2.915, 24.164], [-5.103, -1.246, 25.433], [-5.103, -1.248, 27.159], [-3.657, -2.082, 27.667], [-5.103, -1.246, 22.891], [-5.101, -1.247, 21.167], [-3.653, -2.082, 20.664], [-6.548, -0.411, 24.164], [-6.549, 1.259, 25.433], [-6.549, 1.256, 27.159], [-5.103, 0.422, 27.667], [-6.548, 1.258, 22.894], [-6.547, 1.258, 21.172], [-5.102, 0.425, 20.662], [-3.657, -0.412, 24.163], [-3.657, 1.258, 25.433], [-3.658, 1.256, 27.159], [-2.211, 0.422, 27.667], [-3.656, 1.257, 22.893], [-3.655, 1.257, 21.171], [-2.21, 0.424, 20.656], [-5.102, 2.093, 24.165], [-5.103, 3.763, 25.433], [-5.103, 3.761, 27.159], [-3.657, 2.926, 27.667], [-5.102, 3.764, 22.898], [-5.1, 3.764, 21.178], [-3.656, 2.928, 20.671], [-0.765, -0.41, 24.163], [-0.766, 1.259, 25.433], [-0.766, 1.256, 27.159], [0.681, 0.422, 27.667], [-0.766, 1.26, 22.892], [-0.765, 1.26, 21.169], [0.685, 0.426, 20.672], [-2.211, 2.094, 24.163], [-2.211, 3.763, 25.433], [-2.211, 3.761, 27.159], [-0.765, 2.927, 27.667], [-2.209, 3.764, 22.892], [-2.207, 3.764, 21.168], [-0.763, 2.928, 20.657], [-3.655, 4.598, 24.164], [-3.657, 6.268, 25.433], [-3.657, 6.265, 27.159], [-2.211, 5.431, 27.667], [-3.656, 6.268, 22.892], [-3.654, 6.268, 21.17], [-2.209, 5.435, 20.661], [-0.014, -0.013, 17.299], [-2.885, 3.345, 17.296], [-4.342, -0.83, 17.306], [-2.417, 0.836, 15.651], [-3.864, -3.34, 15.665], [-6.746, -0.003, 15.643], [-4.82, 1.67, 12.987], [-0.482, 2.504, 12.987], [-1.928, -1.67, 12.987], [0.0, 0.0, 11.333], [-2.892, 3.339, 11.333], [-4.338, -0.835, 11.333], [-2.41, 0.835, 8.661], [-3.856, -3.339, 8.661], [-6.748, 0.0, 8.661], [-4.82, 1.67, 7.0], [-0.482, 2.504, 7.0], [-1.928, -1.67, 7.0]]}, "structure_after_dft": {"cell_A": [[-1.446, 7.513, 0.0], [-5.784, -5.009, 0.0], [0.0, 0.0, 34.667]], "symbols": ["W", "N", "Si", "N", "N", "Si", "N", "W", "N", "Si", "N", "N", "Si", "N", "W", "N", "Si", "N", "N", "Si", "N", "W", "N", "Si", "N", "N", "Si", "N", "W", "N", "Si", "N", "N", "Si", "N", "W", "N", "Si", "N", "N", "Si", "N", "W", "N", "Si", "N", "N", "Si", "N", "Bi", "Bi", "Bi", "Bi", "Bi", "Bi", "Bi", "Bi", "Bi", "Bi", "Bi", "Bi", "Bi", "Bi", "Bi", "Bi", "Bi", "Bi"], "positions_A": [[-5.112, -2.925, 24.175], [-5.111, -1.256, 25.426], [-5.111, -1.256, 27.16], [-3.666, -2.091, 27.654], [-5.112, -1.256, 22.922], [-5.111, -1.256, 21.187], [-3.664, -2.093, 20.699], [-6.557, -0.421, 24.174], [-6.558, 1.248, 25.426], [-6.557, 1.248, 27.16], [-5.111, 0.414, 27.654], [-6.558, 1.248, 22.924], [-6.557, 1.249, 21.191], [-5.112, 0.415, 20.698], [-3.665, -0.422, 24.174], [-3.665, 1.248, 25.426], [-3.665, 1.248, 27.16], [-2.22, 0.414, 27.654], [-3.666, 1.248, 22.925], [-3.666, 1.248, 21.191], [-2.22, 0.414, 20.695], [-5.111, 2.083, 24.176], [-5.111, 3.753, 25.426], [-5.111, 3.753, 27.16], [-3.665, 2.918, 27.654], [-5.111, 3.753, 22.927], [-5.111, 3.753, 21.195], [-3.668, 2.917, 20.704], [-0.774, -0.421, 24.175], [-0.774, 1.249, 25.426], [-0.774, 1.248, 27.16], [0.672, 0.414, 27.654], [-0.774, 1.249, 22.923], [-0.774, 1.249, 21.19], [0.674, 0.415, 20.705], [-2.22, 2.083, 24.175], [-2.219, 3.753, 25.426], [-2.22, 3.753, 27.16], [-0.774, 2.918, 27.654], [-2.219, 3.753, 22.922], [-2.219, 3.753, 21.188], [-0.773, 2.918, 20.693], [-3.665, 4.588, 24.175], [-3.665, 6.258, 25.426], [-3.666, 6.257, 27.16], [-2.22, 5.422, 27.654], [-3.665, 6.257, 22.923], [-3.665, 6.257, 21.189], [-2.219, 5.423, 20.695], [-0.012, -0.011, 17.16], [-2.874, 3.344, 17.162], [-4.343, -0.829, 17.168], [-2.416, 0.835, 15.507], [-3.855, -3.34, 15.527], [-6.742, -0.0, 15.497], [-4.82, 1.67, 12.953], [-0.482, 2.504, 12.953], [-1.928, -1.67, 12.953], [0.0, 0.0, 11.305], [-2.892, 3.339, 11.305], [-4.338, -0.835, 11.305], [-2.41, 0.835, 8.733], [-3.856, -3.339, 8.733], [-6.748, 0.0, 8.733], [-4.82, 1.67, 7.08], [-0.482, 2.504, 7.08], [-1.928, -1.67, 7.08]]}}, {"contact_thickness": "8 planes", "contact_strains": [-0.0226, -0.0226], "area_A2": 50.7, "weight": 0.5, "values": {"electron_barrier_eV": 0.834, "hole_barrier_eV": 1.86, "work_function_of_slab_underside_eV": 3.925, "vacuum_level_change_on_adding_sheet_eV": -0.238, "rigid_work_of_separation_J_per_m2": 0.25, "spacing_between_outer_planes_A": 3.552}, "largest_force_eV_per_A": 0.029, "structure_from_learned_potential": {"cell_A": [[-1.446, 7.513, 0.0], [-5.784, -5.009, 0.0], [0.0, 0.0, 38.945]], "symbols": ["W", "N", "Si", "N", "N", "Si", "N", "W", "N", "Si", "N", "N", "Si", "N", "W", "N", "Si", "N", "N", "Si", "N", "W", "N", "Si", "N", "N", "Si", "N", "W", "N", "Si", "N", "N", "Si", "N", "W", "N", "Si", "N", "N", "Si", "N", "W", "N", "Si", "N", "N", "Si", "N", "Bi", "Bi", "Bi", "Bi", "Bi", "Bi", "Bi", "Bi", "Bi", "Bi", "Bi", "Bi", "Bi", "Bi", "Bi", "Bi", "Bi", "Bi", "Bi", "Bi", "Bi", "Bi", "Bi", "Bi"], "positions_A": [[-5.107, -2.915, 28.442], [-5.107, -1.246, 29.71], [-5.107, -1.248, 31.437], [-3.661, -2.082, 31.945], [-5.107, -1.246, 27.168], [-5.105, -1.246, 25.444], [-3.657, -2.082, 24.941], [-6.552, -0.411, 28.441], [-6.553, 1.259, 29.711], [-6.553, 1.257, 31.437], [-5.107, 0.422, 31.945], [-6.552, 1.258, 27.171], [-6.551, 1.258, 25.449], [-5.106, 0.425, 24.94], [-3.661, -0.412, 28.441], [-3.662, 1.258, 29.711], [-3.662, 1.256, 31.437], [-2.215, 0.422, 31.945], [-3.66, 1.258, 27.171], [-3.658, 1.258, 25.448], [-2.214, 0.424, 24.934], [-5.106, 2.093, 28.442], [-5.107, 3.763, 29.711], [-5.107, 3.761, 31.437], [-3.661, 2.927, 31.945], [-5.106, 3.764, 27.175], [-5.104, 3.764, 25.455], [-3.66, 2.928, 24.948], [-0.768, -0.41, 28.441], [-0.77, 1.259, 29.71], [-0.77, 1.257, 31.437], [0.677, 0.422, 31.945], [-0.77, 1.26, 27.169], [-0.769, 1.26, 25.447], [0.68, 0.426, 24.949], [-2.215, 2.094, 28.441], [-2.215, 3.763, 29.71], [-2.216, 3.761, 31.437], [-0.769, 2.927, 31.945], [-2.213, 3.764, 27.169], [-2.211, 3.765, 25.445], [-0.767, 2.928, 24.934], [-3.659, 4.598, 28.442], [-3.661, 6.268, 29.711], [-3.661, 6.266, 31.437], [-2.215, 5.431, 31.945], [-3.66, 6.268, 27.169], [-3.658, 6.269, 25.448], [-2.213, 5.435, 24.938], [-0.017, -0.01, 21.576], [-2.885, 3.346, 21.573], [-4.342, -0.826, 21.583], [-2.418, 0.839, 19.922], [-3.865, -3.337, 19.941], [-6.747, 0.0, 19.918], [-4.82, 1.67, 17.274], [-0.482, 2.504, 17.274], [-1.928, -1.67, 17.274], [0.0, 0.0, 15.62], [-2.892, 3.339, 15.62], [-4.338, -0.835, 15.62], [-2.41, 0.835, 12.981], [-3.856, -3.339, 12.981], [-6.748, 0.0, 12.981], [-4.82, 1.67, 11.327], [-0.482, 2.504, 11.327], [-1.928, -1.67, 11.327], [0.0, 0.0, 8.665], [-2.892, 3.339, 8.665], [-4.338, -0.835, 8.665], [-2.41, 0.835, 7.0], [-5.302, 4.174, 7.0], [-0.964, 5.009, 7.0]]}, "structure_after_dft": {"cell_A": [[-1.446, 7.513, 0.0], [-5.784, -5.009, 0.0], [0.0, 0.0, 38.945]], "symbols": ["W", "N", "Si", "N", "N", "Si", "N", "W", "N", "Si", "N", "N", "Si", "N", "W", "N", "Si", "N", "N", "Si", "N", "W", "N", "Si", "N", "N", "Si", "N", "W", "N", "Si", "N", "N", "Si", "N", "W", "N", "Si", "N", "N", "Si", "N", "W", "N", "Si", "N", "N", "Si", "N", "Bi", "Bi", "Bi", "Bi", "Bi", "Bi", "Bi", "Bi", "Bi", "Bi", "Bi", "Bi", "Bi", "Bi", "Bi", "Bi", "Bi", "Bi", "Bi", "Bi", "Bi", "Bi", "Bi", "Bi"], "positions_A": [[-5.115, -2.925, 28.449], [-5.115, -1.255, 29.699], [-5.115, -1.256, 31.433], [-3.669, -2.09, 31.927], [-5.115, -1.255, 27.197], [-5.114, -1.255, 25.462], [-3.667, -2.091, 24.974], [-6.561, -0.42, 28.449], [-6.561, 1.249, 29.699], [-6.561, 1.249, 31.434], [-5.115, 0.414, 31.927], [-6.561, 1.249, 27.2], [-6.56, 1.25, 25.466], [-5.115, 0.417, 24.973], [-3.669, -0.421, 28.449], [-3.669, 1.249, 29.699], [-3.669, 1.249, 31.434], [-2.224, 0.414, 31.927], [-3.669, 1.249, 27.2], [-3.668, 1.25, 25.467], [-2.223, 0.416, 24.969], [-5.115, 2.084, 28.45], [-5.115, 3.754, 29.7], [-5.115, 3.753, 31.434], [-3.669, 2.918, 31.927], [-5.114, 3.754, 27.202], [-5.114, 3.755, 25.47], [-3.67, 2.919, 24.979], [-0.777, -0.42, 28.449], [-0.778, 1.249, 29.699], [-0.778, 1.249, 31.433], [0.668, 0.414, 31.927], [-0.778, 1.25, 27.198], [-0.777, 1.251, 25.464], [0.671, 0.417, 24.98], [-2.223, 2.084, 28.449], [-2.223, 3.754, 29.699], [-2.224, 3.753, 31.433], [-0.778, 2.918, 31.927], [-2.222, 3.754, 27.198], [-2.222, 3.755, 25.463], [-0.776, 2.92, 24.968], [-3.668, 4.589, 28.449], [-3.669, 6.258, 29.699], [-3.669, 6.258, 31.433], [-2.224, 5.423, 31.927], [-3.668, 6.259, 27.198], [-3.668, 6.259, 25.464], [-2.222, 5.425, 24.97], [-0.014, -0.014, 21.418], [-2.875, 3.342, 21.421], [-4.345, -0.831, 21.426], [-2.418, 0.833, 19.769], [-3.857, -3.343, 19.785], [-6.744, -0.002, 19.752], [-4.82, 1.67, 17.194], [-0.482, 2.504, 17.194], [-1.928, -1.67, 17.194], [0.0, 0.0, 15.542], [-2.892, 3.339, 15.542], [-4.338, -0.835, 15.542], [-2.41, 0.835, 13.009], [-3.856, -3.339, 13.009], [-6.748, 0.0, 13.009], [-4.82, 1.67, 11.358], [-0.482, 2.504, 11.358], [-1.928, -1.67, 11.358], [0.0, 0.0, 8.782], [-2.892, 3.339, 8.782], [-4.338, -0.835, 8.782], [-2.41, 0.835, 7.129], [-5.302, 4.174, 7.129], [-0.964, 5.009, 7.129]]}}], "run_times": ["starting structure from the learned potential PET-MAD, 2 runs (67 to 73 atoms): 40 to 106 s each on 16 vCPUs (AMD EPYC).", "r²SCAN+rVV10 relaxation in our DFT code, 2 runs (67 to 73 atoms): 226 to 527 s each on 16 vCPUs (AMD EPYC, Intel Xeon).", "r²SCAN+rVV10 single point in our DFT code (67 atoms): 222 s on 16 vCPUs (AMD EPYC).", "r²SCAN+rVV10 single points on the whole and its two parts in our DFT code (67 atoms): 160 s on 16 vCPUs (AMD EPYC).", "r²SCAN+rVV10 single point in our DFT code (73 atoms): 169 s on 60 vCPUs (AMD EPYC).", "r²SCAN+rVV10 single points on the whole and its two parts in our DFT code (73 atoms): 138 s on 16 vCPUs (AMD EPYC)."]}